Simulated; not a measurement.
{"series": "CH3CH(CH3)OH* → CH3C(CH3)OH* + H* on Ir(111)", "what_changes": "the layer that covers the face", "about": "These values are gathered from the members' own records, and the series may have further members that aren't given here. A pair of members is compared in the methods that have both. The methods disagree on it if two put it in opposite orders, each by more than any stated margin, and it's otherwise too close to tell if one is within that margin. Signs are counted likewise. A percentage is null where the mean size is within the margin. Agreement between methods doesn't show that they're right.", "quantities": [{"quantity": "the top above the free molecule, in eV", "methods_and_checks": ["Plane-wave PAW DFT. rev-vdW-DF2 made the structures and vibrations, from starts that learned potentials proposed, and r²SCAN+rVV10, optB88-vdW and RPBE are single points on those structures. optB88-vdW is close kin to rev-vdW-DF2, so their agreement shows little. RPBE has no dispersion, so it binds large fragments too weakly, to the slab and to each other. A star marks what is adsorbed. Energies are electronic, with no zero-point energy unless they say so. PET-MAD ran with D3 dispersion. A covered cell keeps its whole layer, and no barrier to getting through that is counted. Against 15 barriers of small molecules on Ru, Rh, Ir and NiAl, derived from measurements (three are those of functionals that match molecular beams, one of them RPBE), the mean absolute error was 0.41 eV (46% of the mean size) in rev-vdW-DF2, 0.50 (55%) in r²SCAN+rVV10, 0.35 (39%) in optB88-vdW and 0.16 (18%) in RPBE. On average rev-vdW-DF2 put the 7 from the gas 0.56 eV (77%) too low, the 5 splittings on the surface 0.29 eV (31%) too low and the 3 recombinations 0.28 eV (22%) too high. In rev-vdW-DF2, 29 differences between them of over 0.2 eV (0.87 on average) were 58% off, and 86% had the right sign. So rev-vdW-DF2 missed our pass mark (0.2 eV and 25%, with differences under 50% off and 85% right in sign). RPBE met it. Trends between faces are barely tested. No measured case had a halogen, a precursor or a large ligand, or was on Mo or a silicide. That check is of clean faces. Among spectators only two values were checked, water's binding among O on Ru and CO's barrier to burning among O on Rh (with 0.44 of a layer, against the measured 0.5), and the mean absolute error was 0.18 eV (20% of the mean size) in rev-vdW-DF2, 0.33 (37%) in r²SCAN+rVV10, 0.18 (21%) in optB88-vdW and 0.27 (30%) in RPBE. These are too few for a pass."], "members": [{"member": "none", "rev-vdW-DF2": -0.06, "r²SCAN+rVV10": -0.24, "optB88-vdW": -0.05, "RPBE": 0.97}, {"member": "(Cp)*, 3 in the cell, or 1.9 a nm² (Cp is cyclopentadienyl, C5H5)", "note": "Its own record lists doubts. ", "rev-vdW-DF2": 0.11, "r²SCAN+rVV10": -0.07, "optB88-vdW": 0.09, "RPBE": 1.38}, {"member": "(EtCp)*, 3 in the cell, or 1.9 a nm² (EtCp is ethylcyclopentadienyl, C7H9)", "note": "Its own record lists doubts.", "rev-vdW-DF2": 0.1, "r²SCAN+rVV10": -0.03, "optB88-vdW": 0.05, "RPBE": 1.08}, {"member": "(MeCp)*, 3 in the cell, or 1.9 a nm² (MeCp is methylcyclopentadienyl, C6H7)", "note": "Its own record lists doubts.", "rev-vdW-DF2": 0.09, "r²SCAN+rVV10": -0.09, "optB88-vdW": 0.03, "RPBE": 1.39}, {"member": "Me-amd*, 4 in the cell, or 2.5 a nm² (Me-amd is N,N'-dimethylacetamidinate, C4H9N2)", "note": "Its own record lists doubts.", "rev-vdW-DF2": 0.23, "r²SCAN+rVV10": 0.03, "optB88-vdW": 0.17, "RPBE": 1.93}, {"member": "CH2CHCH2*, 3 in the cell, or 2.9 a nm²", "note": "Its own record lists doubts. ", "rev-vdW-DF2": 0.49, "r²SCAN+rVV10": 0.32, "optB88-vdW": 0.55, "RPBE": 2.27}, {"member": "PF3*, 3 in the cell, or 2.9 a nm²", "note": "Its own record lists doubts.", "rev-vdW-DF2": -0.19, "r²SCAN+rVV10": -0.31, "optB88-vdW": -0.29, "RPBE": 1.0}], "agreement": {"margin": 0.05, "all methods but RPBE": {"on_each_member's_sign": {"agree": 2, "disagree": 2, "too_close_to_tell": 3}, "on_each_pair's_order": {"agree": 18, "disagree": 0, "too_close_to_tell": 3}}, "all methods": {"on_each_member's_sign": {"agree": 1, "disagree": 4, "too_close_to_tell": 2}, "on_each_pair's_order": {"agree": 17, "disagree": 1, "too_close_to_tell": 3}}, "r²SCAN+rVV10 against rev-vdW-DF2": {"on_each_member's_sign": {"agree": 3, "disagree": 2, "too_close_to_tell": 2}, "on_each_pair's_order": {"agree": 18, "disagree": 0, "too_close_to_tell": 3}, "mean_difference": -0.166, "mean_absolute_difference_as_percent_of_the_mean_size": 91.3, "mean_absolute_difference_in_changes_between_members_as_percent_of_their_mean_size": 13.3}, "optB88-vdW against rev-vdW-DF2": {"on_each_member's_sign": {"agree": 4, "disagree": 0, "too_close_to_tell": 3}, "on_each_pair's_order": {"agree": 18, "disagree": 0, "too_close_to_tell": 3}, "mean_difference": -0.0314, "mean_absolute_difference_as_percent_of_the_mean_size": 28.3, "mean_absolute_difference_in_changes_between_members_as_percent_of_their_mean_size": 25.0}, "RPBE against rev-vdW-DF2": {"on_each_member's_sign": {"agree": 5, "disagree": 2}, "on_each_pair's_order": {"agree": 17, "disagree": 0, "too_close_to_tell": 4}, "mean_difference": 1.32, "mean_absolute_difference_as_percent_of_the_mean_size": 728.3, "mean_absolute_difference_in_changes_between_members_as_percent_of_their_mean_size": 145.8}}}]}